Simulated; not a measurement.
{"formula": "Pd8Si2P", "space_group": "C2/m", "property": "optical response and colour of a metal", "method": {"name": "r²SCAN", "program": "dft", "known_error": "In our tests on 21 metals, its reflectance near 633 nm missed the measured one by 4 percentage points in the median, but by 19 to 28 in copper, TiN and AuAl₂, and in an earlier test by 38 in VN."}, "notes": ["The spectrum is that of independent particles, without local fields or spin–orbit coupling. The free electrons' damping isn't calculated, but taken as 0.1 eV. The transitions between bands are smeared by 0.1 eV, and their lifetimes, which would smooth peaks and dips, are left out.", "A reflectance is a flat surface's at normal incidence, and the colour is that of its mirror reflection in daylight. They and ε are means over polarisations. The film is free-standing and has that mean ε, and the sunlight is AM1.5G. The sphere is far smaller than the wavelength, and a value for a range is a mean over photon energy.", "The lowest plasmon is taken as the first energy at which ε₁ rises through zero with an ε₂ under 2, or under 5 if that zero is sharp. The strongest peak of energy loss can lie far higher. Over 8 eV ε₁ often grazes zero, so the plasmon can be many eV wide, and another zero could have counted. Its energy hasn't been tested against measurement."], "structure": {"cell": {"a": 14.666, "b": 4.023, "c": 5.601, "beta": 107.19}, "sites": [["Pd", "4i", 0.0919, 0, 0.4412], ["Pd", "4i", 0.1646, 0, 0.969], ["Pd", "4i", 0.2914, 0, 0.6836], ["Pd", "4i", 0.4691, 0, 0.2127], ["Si", "4i", 0.3193, 0, 0.2967], ["P", "2a", 0, 0, 0]], "relaxed_in": "r²SCAN", "starting_structure": "a calculated one from the Alexandria database"}, "values": {"unscreened_plasma_energy_of_free_electrons_eV": 4.59, "least_unscreened_plasma_energy_over_polarisations_eV": 3.52, "polarisation_of_plasmon_and_onset": "in the direction in which the crystal conducts best", "lowest_plasmon_eV": 17.35, "interband_onset_eV": null, "reflectance_percent": {"450 nm": 49, "550 nm": 54, "633 nm": 53, "650 nm": 53}, "permittivity_at_633_nm": {"ε1": 0.49, "ε2": 20}, "interband_ε2": {"0.5 eV": 40, "0.75 eV": 27, "1 eV": 24, "1.25 eV": 22, "1.5 eV": 21, "2 eV": 19, "3 eV": 11, "5 eV": 6.6}, "colour_CIELAB": {"L*": 78, "a*": -2, "b*": 4, "C*": 4}, "sunlight_absorbed_by_an_opaque_piece_percent": 43, "daylight_through_a_10_nm_film_percent": 24, "width_of_hyperbolic_range_eV": 0.0, "absorption_of_a_small_sphere_in_water_um2_per_um3": {"400 to 700 nm": 17, "700 to 1350 nm": 6.2}, "mean_interband_ε2_from_800_to_2500_nm": 25}, "ground_state": {"method": "r²SCAN", "program": "dft", "energy_above_hull_meV_per_atom": 16, "magnetic_order": "none"}, "notes_on_the_results": {"notes": ["The free electrons' plasma energy is 4.59 eV (5.5 along b, 4.6 perpendicular to the ab plane and 3.5 along a). The plasmon is given for light polarised in the direction in which the crystal conducts best. That polarisation's ε₁ first rises through zero at 1.59 eV, but with an ε₂ of 14 that is too damped to count as a plasmon. The lowest zero that is sharp, or has little loss, is the plasmon at 17.35 eV.", "For light polarised in the direction in which the crystal conducts best, the ε₂ of the transitions between bands is already over 1 at 0.3 eV, the lowest energy that is looked at, so no onset is given. A clear window, in which it stays under 1 just above the plasmon, is looked for only where the plasmon lies under 5 eV.", "At 633 nm, by axis, ε is −3.1 + 21i at 44° from c, 1.8 + 17i along b and 2.9 + 21i at 27° from a. Depending on the polarisation, the reflectance runs from 49 to 57%, a contrast of 8 points.", "The absorption of a small sphere of it in water has no strong, clear peak between 0.5 and 5 eV, but rises to 63 μm² per μm³ by 5 eV. The sphere's plasmon needs ε₁ near −3.5 and a small ε₂.", "From 4.65 eV to 5.87 eV, ε₁ is negative for one polarisation and positive for another, and that is the widest of several such stretches. But to count as hyperbolic it has to be larger in size than ε₂ in both, and no such range is 0.05 eV wide. Within that stretch it comes nearest at 5.13 eV, where ε is −0.27 + 5.8i at 16° from c and 0.31 + 6.9i along b."]}, "run_times": {"this_property": ["r²SCAN single point with independent-particle optics (11 atoms, 405 k-points, 169 bands, k·p interpolation between the k-points): 65 s on 16 vCPUs (AMD EPYC)."]}}